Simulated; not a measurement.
{"formula": "Sr2Pt3AlGe4", "space_group": "P-4m2", "property": "Bader charges", "method": {"name": "r²SCAN, with Bader's analysis of the density", "program": "our DFT code", "known_error": "In our tests on over 100 crystals, our DFT code's and VASP's mean charges of an element differed by 0.01 e in the median, and by about 0.3 e at most, in perchlorates, where our DFT code's match a calculation with all the electrons."}, "notes": ["Sites are numbered by element in the order of the structure's list, and are given only where an element's atoms differ by 0.05 e or more.", "A Bader charge is not an oxidation state: in a salt it's usually smaller, and in an alloy it also counts how the atoms share the space.", "Our own script averages the atoms' charges, and gives any maximum of the density on a bond between two like atoms of a non-metal or metalloid to those atoms.", "Electrons between the atoms, as in an electride, count as an atom's unless the density has a maximum there.", "The values leave out spin–orbit coupling."], "values": {"mean_charges_e": {"Sr": 1.41, "Pt": -1.22, "Al": 1.54, "Ge": -0.17}, "charges_of_unlike_sites_e": {"Ge1": 0.38, "Ge2": 0.36, "Ge3": -0.72}, "mean_basin_volumes_Å3": {"Sr": 17.7, "Pt": 25.1, "Al": 10.1, "Ge": 19.3}}, "structure": {"cell": {"a": 4.326, "c": 10.573}, "sites": [["Sr", "2g", 0, 0.5, 0.2541], ["Pt", "1a", 0, 0, 0], ["Pt", "2g", 0, 0.5, 0.6211], ["Al", "1b", 0.5, 0.5, 0], ["Ge", "1c", 0.5, 0.5, 0.5], ["Ge", "1d", 0, 0, 0.5], ["Ge", "2g", 0, 0.5, 0.8605]], "relaxed_in": "r²SCAN", "starting_structure": "a calculated one from the Alexandria database"}, "ground_state": {"method": "r²SCAN", "program": "our DFT code", "energy_above_hull_meV_per_atom": 75, "magnetic_order": "none"}, "run_times": {"this_property": ["Our DFT code, r²SCAN single point with Bader charges (10 atoms, 432 k-points): 32 s on 4 vCPUs (Intel Xeon)."]}}